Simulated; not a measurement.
{"formula": "Zr2Co3Ir", "space_group": "R-3m", "property": "surface energy and work function", "of": {"face": "(0 1 -1 2)", "termination": "half a plane of Co, with Zr at 0.96 Å beneath it as cut"}, "method": {"name": "r²SCAN on a slab", "program": "dft", "known_error": "In our r²SCAN tests on four faces of Fe and Ni, work functions were 0.25 to 1.0 eV too low, and Fe's mean surface energy matched measurement; other magnets' are untested."}, "notes": ["The slab was started in the crystal's magnetic order, and no other was tried at the face.", "The surface stress is rough: in our test on one face of a metal, it went from 0.8 to 1.9 N/m with the mesh and the thickness.", "The moments are sizes, for each element's outermost atoms, however deep those lie. Each is within a sphere whose radius is about 0.4 of its atom's shortest bond, so a change in that bond at the face changes the value by that alone.", "The cut leaves half of one plane on each side, and a face that ends in a whole plane can have very different values.", "The slab is bare and stoichiometric. A learned potential (PET-OMat) chose its cut and starting positions, from which r²SCAN relaxed it. A reconstruction may have been missed, and no other thickness was tried.", "The values leave out spin–orbit coupling.", "The remaining notes are on the crystal's structure and ground state.", "r²SCAN puts the magnetic metals Cr, Fe and Co too low in energy beside many of their compounds, so one that has been made can seem unstable, most of all where that element is among its competing phases.", "r²SCAN can give a metal moments that are too large, or that the real one lacks, and can choose the wrong order."], "structure": {"cell": {"a": 4.829, "c": 13.252}, "sites": [["Zr", "6c", 0, 0, 0.3851], ["Co", "9d", 0.5, 0, 0.5], ["Ir", "3a", 0, 0, 0]], "relaxed_in": "r²SCAN", "starting_structure": "a calculated one from the Alexandria database", "slab": {"atoms": 36, "thickness_A": 10.6, "surface_cell": {"a": 4.83, "b": 10.45, "gamma": 90.0}}}, "values": {"surface_energy_J_per_m2": 2.29, "work_function_eV": 3.9, "tensile_surface_stress_averaged_over_directions_N_per_m": 2.1, "outer_atoms_move_out_from_slab_middle_A": {"Co": -0.23}, "moment_within_spheres_of_topmost_atoms_μB": {"Co": 1.81}, "their_moment_within_spheres_in_the_crystal_μB": {"Co": 1.66}}, "ground_state": {"method": "r²SCAN", "program": "dft", "energy_above_hull_meV_per_atom": 36, "magnetic_order": "ferromagnetic"}, "notes_on_the_results": {"notes": ["The cut breaks 31.7 Zr–Co (2.85 to 3.21 Å), 7.9 Co–Co (2.41 Å), 7.9 Co–Ir (2.61 Å), 7.9 Zr–Ir (2.87 Å) and 7.9 Zr–Zr (3.11 Å) bonds per nm², for the two new faces together.", "Another cut of this face gives 2.28 J/m², as the mean of its two sides."]}, "run_times": {"this_property": ["The learned potential PET-OMat, first guess at the structure, which DFT may not use (6 atoms): 6 s on 4 vCPUs (AMD EPYC).", "The learned potential PET-OMat, screening and relaxations of candidate slabs, 4 runs (at most 96 atoms): from 48 s (1 face) to 2.8 min (12 faces) on 16 vCPUs, summing to 5.2 min.", "r²SCAN relaxation in a fixed cell, 7 runs (spin-polarised, cell with vacuum): from 24 s (18 atoms, 64 k-points, 5 steps) to 6.0 min (36 atoms, 32 k-points, 6 steps) on 16 vCPUs, summing to 19 min.", "r²SCAN single point, 13 runs (spin-polarised): from 26 s (18 atoms, 144 k-points, cell with vacuum) to 10 min (36 atoms, 84 k-points, cell with vacuum) on 16 vCPUs, summing to 41 min.", "Together these used 17 vCPU-hours.", "These runs were for 7 cuts of its faces together."]}}